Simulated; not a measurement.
{"formula": "FeCH3PO3·H2O", "space_group": "P2_1", "property": "relaxed structure and formation energy", "method": {"name": "r²SCAN+rVV10", "program": "dft", "known_error": "On molecular and organic crystals with hydrogen in our tests, none with a Hubbard U, it put 14 formation energies 0.1 eV per atom below their measured enthalpies, and made volumes 5% too small, on average. Its competing phases and elements may have used one too. Put on one zero, their energies agreed within 0.13 meV per atom in nine of ten, but about one magnetic run in fifty ended in another state."}, "notes": ["The hull is built from a list of measured and predicted phases of these elements, in the same method. Most of those were relaxed by a learned potential and then loosely by DFT, which in a few left the potential's cell as it was.", "In our tests the cohesive energies of 22 transition metals missed by 0.4 eV per atom on average, and a compound carries its elements' errors in proportion.", "The formation energy leaves out zero-point energy, which matters with so much hydrogen.", "An organic compound can lie far above the hull and still keep, since its bonds change only over high barriers.", "A label such as H1 counts that element's sites, in the structure's order.", "Another structure of this formula may hold other molecules, as an isomer does, and then isn't a form of the same compound.", "Without a U, the gap in r²SCAN+rVV10 of a compound with moments on an open d shell can be several times too narrow.", "r²SCAN+rVV10 can choose the wrong magnetic order, or give one to a crystal that really has none."], "caution": "Some of these results are doubtful; see the notes after them.", "structure": {"cell": {"a": 5.662, "b": 4.751, "c": 8.596, "beta": 90.47}, "sites": [["Fe", "2a", 0.2458, 0, 0.4737], ["H", "2a", 0.0804, 0.4263, 0.9465], ["H", "2a", 0.0866, 0.3939, 0.2861], ["H", "2a", 0.2536, 0.1203, 0.9115], ["H", "2a", 0.3571, 0.4511, 0.2976], ["H", "2a", 0.3925, 0.444, 0.9623], ["C", "2a", 0.2458, 0.3485, 0.8986], ["P", "2a", 0.2614, 0.4364, 0.697], ["O", "2a", 0.0533, 0.287, 0.6106], ["O", "2a", 0.2401, 0.3025, 0.2835], ["O", "2a", 0.2543, 0.7526, 0.6782], ["O", "2a", 0.4868, 0.2978, 0.6288]], "relaxed_in": "r²SCAN+rVV10", "before_relaxation": {"source": "a calculated one from the Materials Project", "space_group": "Pc", "cell": {"a": 4.856, "b": 8.997, "c": 7.531, "beta": 129.33}, "sites": [["Fe", "2a", 0, 0.0263, 0], ["H", "2a", 0.138, 0.3997, 0.5003], ["H", "2a", 0.2901, 0.2013, 0.8643], ["H", "2a", 0.2966, 0.4367, 0.3452], ["H", "2a", 0.5578, 0.2016, 0.1333], ["H", "2a", 0.6008, 0.4366, 0.6519], ["C", "2a", 0.3608, 0.3843, 0.4991], ["P", "2a", 0.4395, 0.1886, 0.5002], ["O", "2a", 0.0845, 0.1151, 0.2877], ["O", "2a", 0.304, 0.211, 0.9999], ["O", "2a", 0.509, 0.1165, 0.7147], ["O", "2a", 0.749, 0.1688, 0.4977]]}}, "values": {"formation_energy_eV_per_atom": -1.165, "energy_above_hull_meV_per_atom": 44, "cohesive_energy_eV_per_atom": 4.44, "band_gap_eV": 1.37, "gap_is_direct": false, "least_direct_gap_eV": 1.38, "density_g_per_cm3": 2.41, "volume_Å3_per_atom": 9.64, "magnetic_order": "antiferromagnetic", "kind_of_order_is_decided_in_this_method": true, "net_moment_μB_per_formula_unit": 0.0, "dimensions_of_bonding": 2, "is_polar": true, "nearest_neighbours_Å": {"H–O": 0.97, "H–C": 1.09, "P–O": 1.51, "Fe–O": 2.0}, "neighbours": {"Fe": "6 O at 2.00 to 2.37 Å [FeO₆ octahedron, uneven bonds, angles 66 to 103°]", "H1, H3 and H5": "1 C at 1.09 Å", "H2": "1 O at 0.97 Å, facing 1 O at 2.07 Å (O–H···O 134°)", "H4": "1 O at 0.97 Å, facing 1 O at 1.97 Å (O–H···O 161°)", "C": "3 H at 1.09 Å and 1 P at 1.79 Å", "P": "3 O (1 at 1.51, 1 at 1.55 and 1 at 1.56 Å) and 1 C at 1.79 Å", "O1": "1 P at 1.56 Å and 2 Fe at 2.10 and 2.11 Å", "O2": "2 H at 0.97 Å (106° apart) and 1 Fe at 2.18 Å", "O3": "1 P at 1.51 Å and 1 Fe at 2.12 Å (P–O–Fe 130°)", "O4": "1 P at 1.55 Å and 2 Fe at 2.00 and 2.37 Å"}, "shortest_distances_of_other_pairs_Å": {"Fe–Fe": 3.69}, "lowest_mixture_of_other_formulas": [{"formula": "CH4", "space_group": "I-43m", "share_of_atoms": 0.417, "formation_energy_eV_per_atom": -0.258, "structure_is_from": "the Materials Project"}, {"formula": "Fe3(PO4)2(OH)2", "space_group": "P2_1/c", "share_of_atoms": 0.331, "formation_energy_eV_per_atom": -1.93, "structure_is_from": "the Materials Project"}, {"formula": "FeH2P2O7", "space_group": "C2/c", "share_of_atoms": 0.222, "formation_energy_eV_per_atom": -1.929, "structure_is_by_analogy": true}, {"formula": "Fe(H2PO4)2·2H2O", "space_group": "P2_1/c", "share_of_atoms": 0.019, "formation_energy_eV_per_atom": -1.572, "structure_is_from": "the Materials Project"}, {"formula": "FeP", "space_group": "Pnma", "share_of_atoms": 0.011, "formation_energy_eV_per_atom": -0.48, "structure_is_from": "the Materials Project"}], "energy_above_that_mixture_meV_per_atom": 44}, "notes_on_the_results": {"notes": ["DFT reaches this structure both by itself and after a learned potential has taken the relaxation's first steps. No distortion of lower symmetry was looked for, except any that an order of spins or orbitals brings, so the crystal may be unstable against one.", "The crystal's relaxation began in space group Pc with 24 atoms in the primitive cell, and didn't keep that symmetry.", "Through its 6 O, Fe shares an edge with 1 P, and corners with 4 Fe (Fe–O–Fe 118 to 123°) and 3 P. Through its 1 C and 3 O, P shares an edge with 1 Fe, and corners with 3 Fe.", "The strongest bonds, judged by their lengths, form layers, and the shortest contact between those is H–H at 2.42 Å. Between atoms other than H it is C–O at 3.32 Å.", "The formation energy is relative to ferromagnetic bcc Fe, H₂ molecules, graphite, black P (measured enthalpies usually start from red P or else from white P, which lies higher) and O₂ molecules.", "Another structure of this formula, one from the Materials Project in space group P1, is level with the crystal, and has nearly the same volume.", "The band gap is indirect, from the zone-boundary point k = (0.5, 0.5, 0) to a point near k = (0, 0.34, 0.09). The least direct gap lies at the zone-boundary point k = (0.5, 0.5, 0). Here k is in the reciprocal axes of the conventional cell."]}, "run_times": {"relaxation_and_ground_state": ["The learned potential PET-OMat, first guess at the structure, which DFT may not use (24 atoms): 18 s on 4 vCPUs (Intel Xeon).", "r²SCAN+rVV10 single point, 29 runs: from 10 s (24 atoms, 90 k-points, light settings) to 63 s (24 atoms, 192 k-points, spin-polarised) on 16 vCPUs (AMD EPYC), summing to 14 min.", "r²SCAN+rVV10 relaxation, 15 runs (spin-polarised): from 29 s (48 atoms, 20 k-points, 2 steps) to 3.6 min (48 atoms, 45 k-points, 15 steps) on 16 vCPUs (AMD EPYC), summing to 22 min.", "r²SCAN+rVV10 single point, 6 runs (spin-polarised, light settings): from 21 s (24 atoms, 120 k-points) to 58 s (48 atoms, 60 k-points) on 16 vCPUs (AMD EPYC), summing to 3.2 min.", "r²SCAN+rVV10 single point with band energies, 2 runs (24 atoms, 168 k-points, spin-polarised): 41 s (bands at 79 k-points) and 65 s (bands at 147 k-points) on 16 vCPUs (AMD EPYC).", "Together these used 11 vCPU-hours."]}}